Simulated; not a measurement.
{"formula": "CsOH", "space_group": "P2_1/m", "property": "spin–orbit splittings at the band edges", "method": {"name": "r²SCAN with spin–orbit coupling", "program": "dft", "known_error": "In our tests on 11 semiconductors with no atom heavier than tellurium, r²SCAN's split-off energies were typically 5% under the measured ones (in Carrier and Wei, arXiv:cond-mat/0403409), while its gaps are usually too narrow, and its spin splittings have had only one test against measurement (Sakano et al., arXiv:1205.3005)."}, "notes": ["The bands, and so the gap, were made self-consistent with spin–orbit coupling, with no atom moved.", "The crystal has an inversion, which with time reversal keeps every level twofold, so no band's spins are split.", "Coordinates of k are in the reciprocal axes of the conventional cell.", "The remaining notes are on the crystal's structure and ground state.", "The gap in r²SCAN+rVV10 is typically 20 to 30% too narrow, by our tests."], "caution": "The crystal's structure or ground state is in some doubt; see the notes after the results.", "structure": {"cell": {"a": 4.39, "b": 4.379, "c": 6.215, "beta": 106.75}, "sites": [["Cs", "2e", 0.1598, 0.25, 0.2857], ["O", "2e", 0.3527, 0.25, 0.7715], ["H", "2e", 0.4769, 0.25, 0.9271]], "relaxed_in": "r²SCAN+rVV10", "starting_structure": "a calculated one from the Alexandria database"}, "values": {"r²SCAN_gap_without_the_coupling_eV": 4.2, "r²SCAN_gap_with_the_coupling_eV": 4.19, "valence_top_at": "zone-boundary point k = (0, 0, 0.5)", "conduction_bottom_at": "Γ", "valence_spin_splitting_meV": 0, "valence_spin_splitting_coefficient_α_eV_Å": 0, "conduction_spin_splitting_meV": 0, "conduction_spin_splitting_coefficient_α_eV_Å": 0}, "ground_state": {"method": "r²SCAN+rVV10", "program": "dft", "energy_above_hull_meV_per_atom": 24, "magnetic_order": "none"}, "notes_on_the_results": {"notes": ["Without the coupling, neither edge is a threefold level that lies clear of the other bands, so no split-off energy is given.", "The remaining notes are on the crystal's structure and ground state.", "The crystal lies 24 meV per atom above another structure of this formula, one from the Materials Project in space group Cmc2_1."]}, "run_times": {"this_property": ["r²SCAN single point, 2 runs (6 atoms): 3 s (90 k-points) and 6 s (336 k-points) on 4 vCPUs (Intel Xeon).", "r²SCAN single point with band energies, 3 runs (6 atoms, 90 k-points): from 4 s (bands at 40 k-points) to 6 s (bands at 172 k-points) on 4 vCPUs (Intel Xeon), summing to 14 s.", "r²SCAN+SOC single point with band energies (6 atoms, 90 k-points, with a search for the band edges over many further k-points): 8 s on 16 vCPUs (Intel Xeon).", "Together these used 3.7 vCPU-minutes."]}}